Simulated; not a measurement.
{"formula": "Ca8PdGa2", "space_group": "C2/m", "property": "Bader charges", "method": {"name": "r²SCAN, with Bader's analysis of the density", "program": "our DFT code", "known_error": "In our tests on over 100 crystals, our DFT code's and VASP's mean charges of an element differed by 0.01 e in the median, and by about 0.3 e at most, in perchlorates, where our DFT code's match a calculation with all the electrons."}, "notes": ["Sites are numbered by element in the order of the structure's list, and are given only where an element's atoms differ by 0.05 e or more.", "A Bader charge is not an oxidation state: in a salt it's usually smaller, and in an alloy it also counts how the atoms share the space.", "Our own script averages the atoms' charges, and gives any maximum of the density on a bond between two like atoms of a non-metal or metalloid to those atoms.", "Electrons between the atoms, as in an electride, count as an atom's unless the density has a maximum there."], "values": {"mean_charges_e": {"Ca": 1.17, "Pd": -3.37, "Ga": -2.98}, "charges_of_unlike_sites_e": {"Ca1": 1.1, "Ca2": 1.22, "Ca3": 1.18, "Ca4": 1.17}, "mean_basin_volumes_Å3": {"Ca": 18.9, "Pd": 64.1, "Ga": 58.5}}, "structure": {"cell": {"a": 18.559, "b": 5.22, "c": 7.178, "beta": 107.08}, "sites": [["Ca", "4i", 0.0958, 0, 0.4371], ["Ca", "4i", 0.1611, 0, 0.9601], ["Ca", "4i", 0.2924, 0, 0.6919], ["Ca", "4i", 0.4698, 0, 0.2045], ["Pd", "2a", 0, 0, 0], ["Ga", "4i", 0.3157, 0, 0.2886]], "relaxed_in": "r²SCAN", "starting_structure": "a calculated one from the Alexandria database"}, "ground_state": {"method": "r²SCAN", "program": "our DFT code", "energy_above_hull_meV_per_atom": 44, "magnetic_order": "none"}, "run_times": {"this_property": ["Our DFT code, r²SCAN single point with Bader charges (11 atoms, 315 k-points): 20 s on 16 vCPUs (AMD EPYC)."]}}